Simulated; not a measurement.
{"material": "NiGa on AlN(000-1)", "family": "contacts to nitride semiconductors", "design": {"semiconductor": "AlN", "face": "(000-1)", "contact": "NiGa"}, "name": "NiGa on AlN(000-1)", "semiconductor": "AlN", "semiconductor_face": "(000-1)", "contact": "NiGa", "contact_structure": "CsCl type", "contact_space_group": "Pm-3m", "spin": "none, so any magnetic order is left out", "terminating_element": null, "segregated_element": null, "method": "Periodic cells of alternating semiconductor and contact, each with two interfaces and its own orientation of the contact, which takes the strain. The learned potential PET-MAD chose each cell's endings and arrangement. Our DFT code then relaxed all but the semiconductor's middle in r²SCAN (PAW, 480 eV). A barrier joins r²SCAN's Fermi level to the bulk's HSE06 band edges through the electrostatic potential in that middle, with spin–orbit coupling in the valence edge. It is the named face's, and the interface energy is the mean of that face's and the opposite one's. The interface energy is against the bulk semiconductor and the strained contact, whose strain energy is the learned potential's, at the chemical potentials given, which are in the middle of any range that is left free, and against the pure element for any added atoms. That with no reservoir has each cell at the potentials that favour it least, of those that the two crystals allow. A relaxation has settled once its forces are under 0.12 eV/Å and the next step promises under 0.03 eV, or once they are under 0.35 eV/Å and two steps have gained under 0.03 eV.", "check_against_measurements": {"summary": "This method failed its comparison with measurements on such contacts. Against published electron barriers of 13 contacts on GaN and AlN, it was 1.16 eV off (root mean square), though studies of n-type and p-type layers differ by more than that among themselves. Within one study, the difference between two contacts was 1.00 eV off, which is worse than the 0.42 eV of predicting none. AlGaN₂, BN, most compounds and interface energies are unchecked. That comparison came before the search was made to favour stoichiometric faces, and a rerun of most of its cases was still worse than predicting none. The calculated gaps of GaN and AlN are 3.15 and 5.61 eV, against a measured 3.43 (Liu et al., MRS Proceedings) and 6.02 (Physical Review B 82, 075208, 2010). So these values are this method's, and aren't known to be a real contact's.", "properties": {}}, "notes": ["on this polar face the barrier is rough, as the potential's slope in the semiconductor's middle is followed in a straight line to the face", "every interface is clean and at 0 K; the search lets the outer 3 to 4 Å of each crystal mix, which for a reactive metal can take up most or all of the contact, as that may be only 11 Å thick", "the search is short and can miss the lowest arrangement, and the barriers have no image lowering or band bending", "the k-mesh is shifted to leave out the zone's centre, so states at a band's very edge aren't sampled; a negative barrier means that the Fermi level lies in the band, and its size is rough", "VASP supplied the band edges' small steps from the k-mesh to the true extrema, and the spin–orbit shift", "in choosing the cells, any more or less N than a stoichiometric face has was priced at whichever end of the semiconductor's range of chemical potentials favours it least", "the search could add or remove outer atoms, so the element that meets the contact needn't be the one that usually ends this face"], "electron_barrier_eV": 2.4, "hole_barrier_eV": 3.21, "hse06_band_gap_eV": 5.61, "interface_energy_J_per_m2": 1.82, "interface_energy_with_no_reservoir_J_per_m2": 2.0, "values_are": "means over the cells", "cells_without_a_result": 0, "barrier_standard_error_eV": 0.21, "barrier_standard_error_is": "from these cells' scatter", "chemical_potentials_against_the_elements_eV": {"Al": -1.63, "N": -1.63, "Ni": -0.36, "Ga": -0.36}, "cells": [{"contact_face": "(100)", "contact_strains_percent": [-5.6, -6.5], "area_angstrom2": 58.5, "formula": "Al63Ga39N63Ni33", "electron_barrier_eV": 2.23, "hole_barrier_eV": 3.38, "interface_energy_J_per_m2": 1.65, "rough_electron_barrier_at_the_opposite_face_eV": 2.48, "k_mesh": [6, 4, 1], "largest_force_eV_per_angstrom": 0.084, "relaxation_settled": true, "thickest_mixed_layer_angstrom": 0.0, "contact_atoms": 72, "contact_atoms_over_3.6_angstrom_from_the_semiconductors": 56, "structure_from_the_learned_potential": {"lattice_angstrom": [[4.659, 2.69, 0.0], [-7.765, 8.069, 0.0], [0.107, -2.605, 38.017]], "species": ["Ga", "Ga", "Ga", "Ga", "Ga", "Ga", "Ga", "Ga", "Ni", "Ni", "Ni", "Ni", "Ni", "Ni", "Ni", "Ni", "Ga", "Ga", "Ga", "Ga", "Ga", "Ga", "Ga", "Ga", "Ni", "Al", "Al", "Al", "Al", "Al", "Al", "Al", "N", "N", "N", "N", "N", "N", "N", "Al", "Al", "Al", "Al", "Al", "Al", "Al", "N", "N", "N", "N", "N", "N", "N", "Al", "Al", "Al", "Al", "Al", "Al", "Al", "N", "N", "N", "N", "N", "N", "N", "Al", "Al", "Al", "Al", "Al", "Al", "Al", "N", "N", "N", "N", "N", "N", "N", "Al", "Al", "Al", "Al", "Al", "Al", "Al", "N", "N", "N", "N", "N", "N", "N", "Al", "Al", "Al", "Al", "Al", "Al", "Al", "N", "N", "N", "N", "N", "N", "N", "Al", "Al", "Al", "Al", "Al", "Al", "Al", "N", "N", "N", "N", "N", "N", "N", "Al", "Al", "Al", "Al", "Al", "Al", "Al", "N", "N", "N", "N", "N", "N", "N", "Al", "Al", "Al", "Al", "Al", "Al", "Al", "N", "N", "N", "N", "N", "N", "N", "Ga", "Ga", "Ga", "Ga", "Ga", "Ga", "Ga", "Ni", "Ni", "Ni", "Ni", "Ni", "Ni", "Ni", "Ni", "Ga", "Ga", "Ga", "Ga", "Ga", "Ga", "Ga", "Ga", "Ni", "Ni", "Ni", "Ni", "Ni", "Ni", "Ni", "Ni", "Ga", "Ga", "Ga", "Ga", "Ga", "Ga", "Ga", "Ga", "Ni", "Ni", "Ni", "Ni", "Ni", "Ni", "Ni", "Ni"], "cartesian_positions_angstrom": [[2.097, 2.357, -16.154], [-1.565, 3.321, -16.151], [-0.236, 1.008, -16.147], [0.759, 4.664, -16.147], [-4.308, 8.044, -16.147], [-2.948, 5.689, -16.147], [-1.951, 9.404, -16.138], [-0.591, 7.047, -16.137], [-2.45, 7.546, -14.624], [-6.163, 8.61, -14.594], [-3.384, 3.798, -14.594], [-3.832, 9.93, -14.569], [-1.077, 5.159, -14.566], [-4.766, 6.207, -14.524], [0.25, 2.849, -14.515], [2.598, 4.164, -14.516], [-2.845, 5.653, -12.988], [-4.289, 8.153, -12.989], [-2.01, 9.431, -12.975], [-0.596, 6.984, -12.971], [2.08, 2.371, -12.867], [-1.563, 3.299, -12.864], [-0.192, 0.97, -12.851], [0.748, 4.719, -12.853], [-4.73, 6.233, -11.74], [-0.001, 0.043, -10.287], [0.039, 5.357, -10.284], [1.572, 2.693, -10.261], [-1.541, 2.703, -10.264], [-3.069, 5.352, -10.21], [-4.664, 8.113, -10.21], [-1.583, 8.051, -10.167], [-3.114, 8.994, -9.67], [-1.532, 6.255, -9.669], [3.104, 3.604, -9.661], [0.015, 3.575, -9.662], [1.552, 0.9, -9.658], [-3.101, 3.583, -9.656], [-4.65, 6.28, -9.66], [3.103, 3.594, -7.745], [0.005, 3.58, -7.746], [1.545, 0.904, -7.738], [-3.103, 3.576, -7.738], [-1.542, 6.26, -7.733], [-3.114, 8.984, -7.734], [-4.655, 6.278, -7.714], [-1.557, 8.066, -7.197], [-4.66, 8.071, -7.184], [-3.104, 5.376, -7.184], [-0.003, 0.006, -7.175], [0.005, 5.373, -7.174], [1.557, 2.69, -7.174], [-1.549, 2.692, -7.174], [-4.66, 8.072, -5.26], [-3.104, 5.376, -5.259], [-1.555, 8.068, -5.264], [-1.55, 2.69, -5.26], [0.004, 5.375, -5.259], [-0.001, 0.004, -5.259], [1.555, 2.692, -5.26], [1.553, 0.896, -4.689], [-4.66, 6.275, -4.697], [-3.106, 8.966, -4.694], [-3.105, 3.586, -4.689], [-1.553, 6.276, -4.694], [3.106, 3.587, -4.686], [0.001, 3.585, -4.686], [1.553, 0.897, -2.781], [-4.659, 6.276, -2.781], [-3.106, 8.966, -2.781], [-3.106, 3.586, -2.781], [-1.553, 6.276, -2.781], [3.106, 3.586, -2.781], [0.0, 3.586, -2.781], [-4.659, 8.069, -2.193], [-3.106, 5.38, -2.193], [-1.553, 8.069, -2.193], [-1.553, 2.69, -2.193], [0.0, 5.38, -2.193], [0.0, 0.0, -2.193], [1.553, 2.69, -2.193], [-4.659, 8.069, -0.294], [-3.106, 5.38, -0.294], [-1.553, 8.069, -0.294], [-1.553, 2.69, -0.294], [0.0, 5.38, -0.294], [0.0, 0.0, -0.294], [1.553, 2.69, -0.294], [1.553, 0.897, 0.294], [-4.659, 6.276, 0.294], [-3.106, 8.966, 0.294], [-3.106, 3.586, 0.294], [-1.553, 6.276, 0.294], [3.106, 3.586, 0.294], [0.0, 3.586, 0.294], [1.553, 0.897, 2.193], [-4.659, 6.276, 2.193], [-3.106, 8.966, 2.193], [-3.106, 3.586, 2.193], [-1.553, 6.276, 2.193], [3.106, 3.586, 2.193], [0.0, 3.586, 2.193], [-4.659, 8.069, 2.781], [-3.106, 5.38, 2.781], [-1.553, 8.069, 2.781], [-1.553, 2.69, 2.781], [0.0, 5.38, 2.781], [0.0, 0.0, 2.781], [1.553, 2.69, 2.781], [-4.66, 8.069, 4.673], [-3.105, 5.379, 4.672], [-1.552, 8.07, 4.671], [-1.551, 2.69, 4.672], [0.0, 5.38, 4.672], [0.002, 0.001, 4.674], [1.553, 2.689, 4.673], [1.554, 0.897, 5.29], [-4.658, 6.275, 5.282], [-3.108, 8.965, 5.279], [-3.105, 3.585, 5.28], [-1.554, 6.278, 5.28], [3.105, 3.585, 5.279], [0.0, 3.587, 5.283], [-3.109, 8.964, 7.16], [3.102, 3.585, 7.16], [-3.102, 3.583, 7.162], [-1.555, 6.282, 7.163], [-4.655, 6.272, 7.166], [-0.002, 3.592, 7.167], [-6.21, 8.967, 7.179], [-3.112, 10.756, 7.778], [-1.548, 2.683, 7.782], [-0.004, 5.39, 7.784], [-1.556, 8.078, 7.783], [-3.099, 5.371, 7.783], [-4.653, 8.06, 7.797], [1.548, 2.698, 7.798], [4.642, 2.681, 9.646], [-1.54, 2.676, 9.657], [-1.558, 8.089, 9.658], [-0.012, 5.416, 9.659], [-3.082, 5.353, 9.659], [-4.634, 8.039, 9.676], [1.541, 2.722, 9.677], [-6.213, 8.961, 10.218], [-0.029, 3.631, 10.28], [-3.085, 3.549, 10.273], [-1.577, 6.314, 10.274], [-4.634, 6.227, 10.284], [-3.114, 8.978, 10.295], [3.111, 3.576, 10.297], [-6.214, 8.936, 12.102], [-0.246, 3.958, 12.213], [-4.456, 5.86, 12.224], [-1.771, 6.591, 12.234], [-2.946, 3.26, 12.237], [-3.184, 9.077, 12.284], [3.153, 3.486, 12.287], [-0.024, 6.297, 13.78], [-2.349, 4.933, 13.789], [2.755, 1.607, 13.846], [-3.652, 7.298, 13.857], [0.317, 0.2, 13.852], [1.373, 3.981, 13.861], [-1.418, 8.599, 13.871], [-1.047, 2.576, 13.872], [0.853, 2.09, 15.373], [-5.544, 7.79, 15.379], [-0.509, 4.452, 15.42], [-4.187, 5.432, 15.424], [-1.845, 6.761, 15.456], [-2.855, 3.119, 15.458], [3.18, 3.431, 15.476], [-3.219, 9.134, 15.479], [-1.363, 8.635, 17.025], [0.388, 0.243, 17.022], [-0.983, 2.6, 17.02], [-2.347, 4.94, 17.058], [-3.709, 7.278, 17.027], [2.682, 1.566, 17.022], [1.327, 3.933, 17.021], [-0.018, 6.285, 17.082], [-1.872, 6.798, 18.66], [-3.218, 9.14, 18.632], [3.182, 3.43, 18.63], [-2.82, 3.082, 18.658], [-4.19, 5.454, 18.664], [-5.548, 7.791, 18.642], [0.853, 2.088, 18.64], [-0.502, 4.424, 18.661], [-1.382, 8.647, 20.285], [0.366, 0.236, 20.239], [-0.984, 2.582, 20.277], [-2.342, 4.941, 20.289], [-3.706, 7.299, 20.276], [2.703, 1.574, 20.238], [1.348, 3.922, 20.284], [-0.016, 6.283, 20.22]]}, "structure_relaxed_in_r2scan": {"lattice_angstrom": [[4.659, 2.69, 0.0], [-7.765, 8.069, 0.0], [0.103, -2.609, 37.985]], "species": ["Ga", "Ga", "Ga", "Ga", "Ga", "Ga", "Ga", "Ga", "Ni", "Ni", "Ni", "Ni", "Ni", "Ni", "Ni", "Ni", "Ga", "Ga", "Ga", "Ga", "Ga", "Ga", "Ga", "Ga", "Ni", "Al", "Al", "Al", "Al", "Al", "Al", "Al", "N", "N", "N", "N", "N", "N", "N", "Al", "Al", "Al", "Al", "Al", "Al", "Al", "N", "N", "N", "N", "N", "N", "N", "Al", "Al", "Al", "Al", "Al", "Al", "Al", "N", "N", "N", "N", "N", "N", "N", "Al", "Al", "Al", "Al", "Al", "Al", "Al", "N", "N", "N", "N", "N", "N", "N", "Al", "Al", "Al", "Al", "Al", "Al", "Al", "N", "N", "N", "N", "N", "N", "N", "Al", "Al", "Al", "Al", "Al", "Al", "Al", "N", "N", "N", "N", "N", "N", "N", "Al", "Al", "Al", "Al", "Al", "Al", "Al", "N", "N", "N", "N", "N", "N", "N", "Al", "Al", "Al", "Al", "Al", "Al", "Al", "N", "N", "N", "N", "N", "N", "N", "Al", "Al", "Al", "Al", "Al", "Al", "Al", "N", "N", "N", "N", "N", "N", "N", "Ga", "Ga", "Ga", "Ga", "Ga", "Ga", "Ga", "Ni", "Ni", "Ni", "Ni", "Ni", "Ni", "Ni", "Ni", "Ga", "Ga", "Ga", "Ga", "Ga", "Ga", "Ga", "Ga", "Ni", "Ni", "Ni", "Ni", "Ni", "Ni", "Ni", "Ni", "Ga", "Ga", "Ga", "Ga", "Ga", "Ga", "Ga", "Ga", "Ni", "Ni", "Ni", "Ni", "Ni", "Ni", "Ni", "Ni"], "cartesian_positions_angstrom": [[2.086, 2.361, -16.139], [-1.565, 3.31, -16.131], [-0.241, 1.012, -16.126], [0.762, 4.659, -16.133], [-4.316, 8.034, -16.144], [-2.96, 5.687, -16.142], [-1.945, 9.4, -16.13], [-0.591, 7.057, -16.132], [-2.457, 7.542, -14.625], [-6.168, 8.607, -14.591], [-3.389, 3.795, -14.588], [-3.83, 9.908, -14.578], [-1.092, 5.176, -14.578], [-4.765, 6.208, -14.503], [0.24, 2.861, -14.494], [2.598, 4.147, -14.492], [-2.849, 5.638, -12.987], [-4.304, 8.159, -12.985], [-2.016, 9.434, -12.977], [-0.597, 6.976, -12.969], [2.067, 2.362, -12.857], [-1.574, 3.292, -12.859], [-0.2, 0.961, -12.851], [0.737, 4.716, -12.848], [-4.738, 6.228, -11.748], [0.004, 0.058, -10.323], [0.051, 5.354, -10.323], [1.58, 2.686, -10.301], [-1.542, 2.715, -10.301], [-3.072, 5.349, -10.251], [-4.668, 8.114, -10.253], [-1.592, 8.046, -10.219], [-3.117, 9.0, -9.678], [-1.529, 6.249, -9.677], [3.104, 3.613, -9.668], [0.023, 3.572, -9.667], [1.556, 0.902, -9.648], [-3.099, 3.585, -9.648], [-4.655, 6.279, -9.654], [3.105, 3.596, -7.771], [0.008, 3.58, -7.77], [1.549, 0.901, -7.757], [-3.104, 3.58, -7.757], [-1.542, 6.262, -7.764], [-3.112, 8.983, -7.765], [-4.655, 6.278, -7.751], [-1.556, 8.068, -7.188], [-4.657, 8.07, -7.172], [-3.104, 5.381, -7.172], [-0.003, 0.006, -7.166], [0.004, 5.374, -7.166], [1.559, 2.691, -7.165], [-1.549, 2.694, -7.164], [-4.659, 8.071, -5.27], [-3.105, 5.379, -5.27], [-1.555, 8.068, -5.277], [-1.55, 2.691, -5.269], [0.002, 5.377, -5.269], [-0.001, 0.003, -5.269], [1.555, 2.692, -5.27], [1.554, 0.897, -4.68], [-4.66, 6.275, -4.685], [-3.105, 8.966, -4.683], [-3.105, 3.587, -4.68], [-1.552, 6.277, -4.683], [3.107, 3.588, -4.677], [0.002, 3.586, -4.677], [1.553, 0.897, -2.781], [-4.659, 6.276, -2.781], [-3.106, 8.966, -2.781], [-3.106, 3.586, -2.781], [-1.553, 6.276, -2.781], [3.106, 3.586, -2.781], [0.0, 3.586, -2.781], [-4.659, 8.069, -2.193], [-3.106, 5.38, -2.193], [-1.553, 8.069, -2.193], [-1.553, 2.69, -2.193], [0.0, 5.38, -2.193], [0.0, 0.0, -2.193], [1.553, 2.69, -2.193], [-4.659, 8.069, -0.294], [-3.106, 5.38, -0.294], [-1.553, 8.069, -0.294], [-1.553, 2.69, -0.294], [0.0, 5.38, -0.294], [0.0, 0.0, -0.294], [1.553, 2.69, -0.294], [1.553, 0.897, 0.294], [-4.659, 6.276, 0.294], [-3.106, 8.966, 0.294], [-3.106, 3.586, 0.294], [-1.553, 6.276, 0.294], [3.106, 3.586, 0.294], [0.0, 3.586, 0.294], [1.553, 0.897, 2.193], [-4.659, 6.276, 2.193], [-3.106, 8.966, 2.193], [-3.106, 3.586, 2.193], [-1.553, 6.276, 2.193], [3.106, 3.586, 2.193], [0.0, 3.586, 2.193], [-4.659, 8.069, 2.781], [-3.106, 5.38, 2.781], [-1.553, 8.069, 2.781], [-1.553, 2.69, 2.781], [0.0, 5.38, 2.781], [0.0, 0.0, 2.781], [1.553, 2.69, 2.781], [-4.66, 8.07, 4.682], [-3.104, 5.38, 4.682], [-1.552, 8.071, 4.681], [-1.552, 2.69, 4.681], [0.0, 5.382, 4.682], [0.002, 0.002, 4.684], [1.552, 2.69, 4.682], [1.555, 0.898, 5.282], [-4.657, 6.277, 5.273], [-3.107, 8.966, 5.27], [-3.104, 3.586, 5.272], [-1.553, 6.279, 5.272], [3.105, 3.586, 5.27], [0.001, 3.589, 5.273], [-3.108, 8.965, 7.168], [3.103, 3.587, 7.169], [-3.1, 3.583, 7.173], [-1.554, 6.285, 7.173], [-4.652, 6.272, 7.174], [-0.0, 3.595, 7.175], [-6.209, 8.969, 7.19], [-3.111, 10.758, 7.753], [-1.544, 2.684, 7.759], [-0.004, 5.393, 7.761], [-1.554, 8.082, 7.76], [-3.097, 5.372, 7.76], [-4.652, 8.061, 7.775], [1.548, 2.701, 7.778], [4.642, 2.682, 9.646], [-1.534, 2.68, 9.663], [-1.553, 8.094, 9.664], [-0.009, 5.419, 9.665], [-3.079, 5.355, 9.664], [-4.629, 8.04, 9.683], [1.542, 2.73, 9.687], [-6.21, 8.966, 10.175], [-0.026, 3.637, 10.255], [-3.079, 3.55, 10.234], [-1.575, 6.321, 10.234], [-4.628, 6.231, 10.257], [-3.109, 8.983, 10.258], [3.118, 3.58, 10.26], [-6.22, 8.942, 12.084], [-0.273, 4.008, 12.226], [-4.431, 5.824, 12.23], [-1.78, 6.613, 12.218], [-2.932, 3.235, 12.219], [-3.186, 9.086, 12.263], [3.16, 3.475, 12.264], [-0.024, 6.274, 13.729], [-2.36, 4.931, 13.741], [2.758, 1.605, 13.823], [-3.67, 7.313, 13.842], [0.304, 0.194, 13.826], [1.386, 3.943, 13.836], [-1.43, 8.607, 13.838], [-1.044, 2.555, 13.851], [0.853, 2.077, 15.366], [-5.558, 7.789, 15.367], [-0.514, 4.452, 15.394], [-4.193, 5.415, 15.395], [-1.842, 6.75, 15.426], [-2.868, 3.116, 15.428], [3.178, 3.416, 15.474], [-3.223, 9.138, 15.472], [-1.364, 8.62, 17.012], [0.38, 0.239, 17.035], [-0.995, 2.604, 16.993], [-2.354, 4.935, 17.057], [-3.712, 7.264, 16.998], [2.68, 1.557, 17.034], [1.318, 3.936, 17.012], [-0.023, 6.279, 17.099], [-1.885, 6.796, 18.648], [-3.219, 9.126, 18.616], [3.175, 3.432, 18.616], [-2.817, 3.072, 18.646], [-4.198, 5.459, 18.652], [-5.55, 7.779, 18.63], [0.843, 2.089, 18.627], [-0.507, 4.41, 18.65], [-1.392, 8.646, 20.27], [0.355, 0.234, 20.21], [-0.99, 2.575, 20.279], [-2.351, 4.935, 20.264], [-3.712, 7.297, 20.278], [2.702, 1.566, 20.208], [1.347, 3.911, 20.268], [-0.02, 6.278, 20.175]]}}, {"contact_face": "(110)", "contact_strains_percent": [1.8, -6.5], "area_angstrom2": 66.8, "formula": "Al72Ga42N72Ni37", "electron_barrier_eV": 2.38, "hole_barrier_eV": 3.23, "interface_energy_J_per_m2": 1.78, "rough_electron_barrier_at_the_opposite_face_eV": 2.68, "k_mesh": [6, 2, 1], "largest_force_eV_per_angstrom": 0.026, "relaxation_settled": true, "thickest_mixed_layer_angstrom": 0.0, "contact_atoms": 79, "contact_atoms_over_3.6_angstrom_from_the_semiconductors": 60, "structure_from_the_learned_potential": {"lattice_angstrom": [[4.659, 2.69, 0.0], [-6.212, 10.759, 0.0], [-1.727, 5.742, 37.545]], "species": ["Ga", "Ga", "Ga", "Ga", "Ga", "Ga", "Ni", "Ni", "Ni", "Ni", "Ni", "Ni", "Ni", "Ni", "Ni", "Ga", "Ga", "Ga", "Ga", "Ga", "Ga", "Ni", "Ni", "Ni", "Al", "Al", "Al", "Al", "Al", "Al", "Al", "Al", "N", "N", "N", "N", "N", "N", "N", "N", "Al", "Al", "Al", "Al", "Al", "Al", "Al", "Al", "N", "N", "N", "N", "N", "N", "N", "N", "Al", "Al", "Al", "Al", "Al", "Al", "Al", "Al", "N", "N", "N", "N", "N", "N", "N", "N", "Al", "Al", "Al", "Al", "Al", "Al", "Al", "Al", "N", "N", "N", "N", "N", "N", "N", "N", "Al", "Al", "Al", "Al", "Al", "Al", "Al", "Al", "N", "N", "N", "N", "N", "N", "N", "N", "Al", "Al", "Al", "Al", "Al", "Al", "Al", "Al", "N", "N", "N", "N", "N", "N", "N", "N", "Al", "Al", "Al", "Al", "Al", "Al", "Al", "Al", "N", "N", "N", "N", "N", "N", "N", "N", "Al", "Al", "Al", "Al", "Al", "Al", "Al", "Al", "N", "N", "N", "N", "N", "N", "N", "N", "Al", "Al", "Al", "Al", "Al", "Al", "Al", "Al", "N", "N", "N", "N", "N", "N", "N", "N", "Ga", "Ga", "Ga", "Ga", "Ga", "Ga", "Ni", "Ni", "Ni", "Ni", "Ni", "Ni", "Ni", "Ga", "Ga", "Ga", "Ga", "Ga", "Ga", "Ni", "Ga", "Ni", "Ga", "Ni", "Ga", "Ni", "Ga", "Ni", "Ga", "Ni", "Ga", "Ni", "Ga", "Ni", "Ga", "Ni", "Ga", "Ni", "Ga", "Ni", "Ga", "Ni", "Ga", "Ni", "Ga", "Ni", "Ga", "Ni", "Ga", "Ni", "Ga", "Ni", "Ga", "Ni", "Ga"], "cartesian_positions_angstrom": [[-2.144, 4.61, -14.752], [-0.058, 1.027, -14.816], [-1.892, 9.536, -14.809], [0.236, 5.985, -14.756], [2.292, 2.382, -14.818], [-4.149, 8.233, -14.825], [0.07, 3.509, -14.959], [0.309, 8.484, -14.96], [-1.71, 11.979, -14.986], [-1.964, 7.038, -14.972], [-4.086, 10.71, -15.021], [2.412, 4.826, -14.986], [-0.652, 10.259, -12.818], [1.119, 1.748, -12.722], [-0.924, 5.305, -12.734], [-5.208, 10.001, -12.818], [-3.152, 6.44, -12.793], [1.244, 4.179, -12.795], [-0.829, 7.783, -12.813], [-2.888, 11.338, -12.854], [-1.084, 2.834, -12.848], [-3.281, 3.968, -12.454], [-1.186, 0.342, -12.612], [-3.007, 8.909, -12.316], [0.002, 10.752, -10.343], [1.569, 2.669, -10.325], [-0.002, 5.397, -10.325], [-3.094, 5.353, -10.234], [-0.017, 0.024, -10.289], [-1.574, 8.089, -10.203], [-3.097, 10.724, -10.213], [3.096, 5.39, -10.194], [0.016, 3.59, -9.699], [0.007, 8.964, -9.681], [-1.548, 11.662, -9.702], [-1.553, 6.281, -9.672], [-4.654, 11.643, -9.689], [1.543, 6.264, -9.636], [3.093, 3.593, -9.668], [-3.13, 8.95, -9.627], [0.01, 3.59, -7.758], [-1.546, 11.659, -7.761], [0.003, 8.973, -7.746], [-1.548, 6.272, -7.739], [1.551, 0.899, -7.752], [1.546, 6.273, -7.716], [3.104, 3.582, -7.739], [-3.116, 8.96, -7.709], [-1.545, 2.69, -7.187], [-3.106, 5.382, -7.177], [-1.549, 8.068, -7.18], [-3.103, 10.765, -7.188], [-6.209, 10.759, -7.186], [-0.002, 5.374, -7.17], [1.553, 2.688, -7.18], [-0.009, 10.757, -7.168], [-4.663, 8.068, -5.257], [-3.104, 10.763, -5.266], [1.554, 8.072, -5.26], [-1.55, 8.069, -5.261], [3.111, 5.379, -5.266], [-0.0, 5.376, -5.258], [0.002, -0.001, -5.267], [1.553, 2.689, -5.264], [-1.555, 11.657, -4.686], [1.553, 0.896, -4.69], [0.0, 8.965, -4.686], [-3.106, 8.967, -4.693], [1.555, 6.275, -4.692], [-1.552, 6.276, -4.687], [3.106, 3.586, -4.692], [0.001, 3.584, -4.686], [-1.553, 11.656, -2.781], [1.553, 0.897, -2.781], [0.0, 8.966, -2.781], [-3.106, 8.966, -2.781], [1.553, 6.276, -2.781], [-1.553, 6.276, -2.781], [3.106, 3.586, -2.781], [0.0, 3.586, -2.781], [-4.659, 8.069, -2.193], [-3.106, 10.759, -2.193], [1.553, 8.069, -2.193], [-1.553, 8.069, -2.193], [3.106, 5.38, -2.193], [0.0, 5.38, -2.193], [0.0, 0.0, -2.193], [1.553, 2.69, -2.193], [-4.659, 8.069, -0.294], [-3.106, 10.759, -0.294], [1.553, 8.069, -0.294], [-1.553, 8.069, -0.294], [3.106, 5.38, -0.294], [0.0, 5.38, -0.294], [0.0, 0.0, -0.294], [1.553, 2.69, -0.294], [-1.553, 11.656, 0.294], [1.553, 0.897, 0.294], [0.0, 8.966, 0.294], [-3.106, 8.966, 0.294], [1.553, 6.276, 0.294], [-1.553, 6.276, 0.294], [3.106, 3.586, 0.294], [0.0, 3.586, 0.294], [-1.553, 11.656, 2.193], [1.553, 0.897, 2.193], [0.0, 8.966, 2.193], [-3.106, 8.966, 2.193], [1.553, 6.276, 2.193], [-1.553, 6.276, 2.193], [3.106, 3.586, 2.193], [0.0, 3.586, 2.193], [-4.659, 8.069, 2.781], [-3.106, 10.759, 2.781], [1.553, 8.069, 2.781], [-1.553, 8.069, 2.781], [3.106, 5.38, 2.781], [0.0, 5.38, 2.781], [0.0, 0.0, 2.781], [1.553, 2.69, 2.781], [-4.657, 8.067, 4.678], [-3.109, 10.757, 4.677], [1.553, 8.072, 4.669], [-1.553, 8.071, 4.671], [3.109, 5.378, 4.669], [0.004, 5.381, 4.678], [-0.001, 0.002, 4.677], [1.554, 2.689, 4.671], [-1.554, 11.654, 5.272], [1.551, 0.901, 5.288], [-0.002, 8.96, 5.288], [-3.103, 8.961, 5.288], [1.564, 6.282, 5.274], [-1.557, 6.279, 5.274], [3.101, 3.587, 5.288], [0.001, 3.581, 5.275], [-1.558, 6.284, 7.155], [1.577, 6.29, 7.155], [0.004, 3.579, 7.155], [-1.563, 11.65, 7.154], [-0.004, 8.956, 7.176], [3.096, 3.588, 7.176], [-3.101, 8.956, 7.179], [1.547, 0.906, 7.179], [0.016, 5.389, 7.703], [-0.009, 10.754, 7.768], [4.65, 2.685, 7.767], [-3.116, 10.753, 7.772], [-1.543, 2.688, 7.805], [-3.102, 5.389, 7.806], [1.543, 2.704, 7.824], [-1.545, 8.053, 7.825], [0.032, 5.396, 9.536], [-0.035, 10.772, 9.634], [-1.558, 13.411, 9.634], [-3.104, 10.76, 9.651], [-1.508, 2.7, 9.698], [-3.075, 5.411, 9.698], [1.504, 2.748, 9.727], [-1.526, 7.997, 9.727], [-3.11, 8.929, 10.225], [1.519, 0.91, 10.224], [1.561, 6.28, 10.227], [-1.58, 11.639, 10.266], [3.121, 3.579, 10.309], [0.002, 8.982, 10.309], [-0.042, 3.694, 10.319], [-1.48, 6.185, 10.321], [-0.825, 4.908, 11.919], [3.464, 3.042, 12.135], [-0.295, 9.547, 12.136], [1.52, 6.253, 12.14], [1.642, 0.882, 12.148], [-3.073, 9.053, 12.149], [-2.042, 11.378, 12.221], [-1.885, 4.293, 13.947], [0.359, 5.593, 13.972], [-3.936, 7.868, 14.004], [0.184, 0.731, 14.007], [2.513, 2.041, 14.035], [-1.634, 9.226, 14.038], [-1.78, 6.779, 14.169], [0.319, 3.147, 14.165], [2.612, 4.527, 14.228], [0.566, 8.078, 14.234], [-3.825, 10.349, 14.386], [-1.466, 11.711, 14.46], [1.444, 3.89, 16.37], [1.587, 6.329, 16.193], [-2.689, 11.038, 16.492], [3.65, 2.762, 16.247], [-0.599, 7.43, 16.375], [-0.47, 9.899, 16.25], [-0.879, 2.53, 16.342], [-0.749, 4.981, 16.195], [-5.007, 9.703, 16.51], [1.325, 1.422, 16.245], [-2.939, 6.098, 16.359], [-2.793, 8.556, 16.246], [2.495, 2.076, 18.362], [2.622, 4.538, 18.461], [-1.643, 9.242, 18.369], [-1.515, 11.711, 18.571], [0.423, 5.66, 18.32], [0.556, 8.124, 18.472], [0.164, 0.733, 18.36], [0.294, 3.195, 18.459], [-3.973, 7.897, 18.35], [-3.847, 10.366, 18.575], [-1.905, 4.311, 18.319], [-1.777, 6.775, 18.468], [-2.679, 11.035, 20.677], [3.659, 2.746, 20.488], [-0.612, 7.452, 20.597], [-0.484, 9.914, 20.483], [1.463, 3.866, 20.611], [1.592, 6.332, 20.447], [-5.012, 9.699, 20.703], [1.329, 1.401, 20.487], [-2.939, 6.107, 20.61], [-2.811, 8.571, 20.484], [-0.869, 2.519, 20.569], [-0.744, 4.982, 20.445]]}, "structure_relaxed_in_r2scan": {"lattice_angstrom": [[4.659, 2.69, 0.0], [-6.212, 10.759, 0.0], [-1.781, 5.726, 37.514]], "species": ["Ga", "Ga", "Ga", "Ga", "Ga", "Ga", "Ni", "Ni", "Ni", "Ni", "Ni", "Ni", "Ni", "Ni", "Ni", "Ga", "Ga", "Ga", "Ga", "Ga", "Ga", "Ni", "Ni", "Ni", "Al", "Al", "Al", "Al", "Al", "Al", "Al", "Al", "N", "N", "N", "N", "N", "N", "N", "N", "Al", "Al", "Al", "Al", "Al", "Al", "Al", "Al", "N", "N", "N", "N", "N", "N", "N", "N", "Al", "Al", "Al", "Al", "Al", "Al", "Al", "Al", "N", "N", "N", "N", "N", "N", "N", "N", "Al", "Al", "Al", "Al", "Al", "Al", "Al", "Al", "N", "N", "N", "N", "N", "N", "N", "N", "Al", "Al", "Al", "Al", "Al", "Al", "Al", "Al", "N", "N", "N", "N", "N", "N", "N", "N", "Al", "Al", "Al", "Al", "Al", "Al", "Al", "Al", "N", "N", "N", "N", "N", "N", "N", "N", "Al", "Al", "Al", "Al", "Al", "Al", "Al", "Al", "N", "N", "N", "N", "N", "N", "N", "N", "Al", "Al", "Al", "Al", "Al", "Al", "Al", "Al", "N", "N", "N", "N", "N", "N", "N", "N", "Al", "Al", "Al", "Al", "Al", "Al", "Al", "Al", "N", "N", "N", "N", "N", "N", "N", "N", "Ga", "Ga", "Ga", "Ga", "Ga", "Ga", "Ni", "Ni", "Ni", "Ni", "Ni", "Ni", "Ni", "Ga", "Ga", "Ga", "Ga", "Ga", "Ga", "Ni", "Ga", "Ni", "Ga", "Ni", "Ga", "Ni", "Ga", "Ni", "Ga", "Ni", "Ga", "Ni", "Ga", "Ni", "Ga", "Ni", "Ga", "Ni", "Ga", "Ni", "Ga", "Ni", "Ga", "Ni", "Ga", "Ni", "Ga", "Ni", "Ga", "Ni", "Ga", "Ni", "Ga", "Ni", "Ga"], "cartesian_positions_angstrom": [[-2.109, 4.613, -14.724], [-0.018, 1.042, -14.807], [-1.861, 9.548, -14.799], [0.29, 6.003, -14.745], [2.34, 2.396, -14.816], [-4.102, 8.253, -14.82], [0.114, 3.528, -14.95], [0.343, 8.514, -14.958], [-1.66, 11.983, -14.998], [-1.92, 7.038, -14.953], [-4.056, 10.736, -15.025], [2.463, 4.828, -14.994], [-0.613, 10.274, -12.81], [1.168, 1.78, -12.722], [-0.865, 5.314, -12.735], [-5.164, 10.02, -12.832], [-3.11, 6.447, -12.794], [1.304, 4.202, -12.809], [-0.785, 7.792, -12.812], [-2.85, 11.352, -12.862], [-1.051, 2.841, -12.84], [-3.24, 3.992, -12.422], [-1.128, 0.352, -12.596], [-2.97, 8.913, -12.354], [-0.002, 10.748, -10.356], [1.56, 2.664, -10.341], [-0.016, 5.398, -10.338], [-3.106, 5.357, -10.256], [-0.024, 0.018, -10.31], [-1.578, 8.086, -10.236], [-3.102, 10.727, -10.242], [3.091, 5.389, -10.223], [0.008, 3.59, -9.693], [-0.003, 8.964, -9.668], [-1.553, 11.658, -9.692], [-1.564, 6.283, -9.66], [-4.661, 11.638, -9.679], [1.538, 6.262, -9.633], [3.086, 3.591, -9.662], [-3.132, 8.954, -9.626], [0.004, 3.589, -7.781], [-1.551, 11.656, -7.781], [-0.004, 8.971, -7.764], [-1.555, 6.273, -7.759], [1.546, 0.896, -7.772], [1.541, 6.273, -7.739], [3.099, 3.58, -7.761], [-3.119, 8.96, -7.734], [-1.551, 2.689, -7.179], [-3.112, 5.381, -7.167], [-1.555, 8.068, -7.168], [-3.108, 10.764, -7.177], [-6.215, 10.756, -7.177], [-0.008, 5.373, -7.164], [1.547, 2.686, -7.174], [-0.012, 10.757, -7.161], [-4.666, 8.069, -5.266], [-3.108, 10.762, -5.274], [1.55, 8.07, -5.268], [-1.554, 8.068, -5.268], [3.107, 5.378, -5.274], [-0.004, 5.375, -5.267], [-0.002, -0.002, -5.275], [1.549, 2.688, -5.274], [-1.557, 11.657, -4.678], [1.55, 0.896, -4.682], [-0.002, 8.966, -4.677], [-3.108, 8.967, -4.683], [1.552, 6.274, -4.683], [-1.555, 6.276, -4.678], [3.104, 3.585, -4.684], [-0.002, 3.584, -4.678], [-1.553, 11.656, -2.781], [1.553, 0.897, -2.781], [0.0, 8.966, -2.781], [-3.106, 8.966, -2.781], [1.553, 6.276, -2.781], [-1.553, 6.276, -2.781], [3.106, 3.586, -2.781], [0.0, 3.586, -2.781], [-4.659, 8.069, -2.193], [-3.106, 10.759, -2.193], [1.553, 8.069, -2.193], [-1.553, 8.069, -2.193], [3.106, 5.38, -2.193], [0.0, 5.38, -2.193], [0.0, 0.0, -2.193], [1.553, 2.69, -2.193], [-4.659, 8.069, -0.294], [-3.106, 10.759, -0.294], [1.553, 8.069, -0.294], [-1.553, 8.069, -0.294], [3.106, 5.38, -0.294], [0.0, 5.38, -0.294], [0.0, 0.0, -0.294], [1.553, 2.69, -0.294], [-1.553, 11.656, 0.294], [1.553, 0.897, 0.294], [0.0, 8.966, 0.294], [-3.106, 8.966, 0.294], [1.553, 6.276, 0.294], [-1.553, 6.276, 0.294], [3.106, 3.586, 0.294], [0.0, 3.586, 0.294], [-1.553, 11.656, 2.193], [1.553, 0.897, 2.193], [0.0, 8.966, 2.193], [-3.106, 8.966, 2.193], [1.553, 6.276, 2.193], [-1.553, 6.276, 2.193], [3.106, 3.586, 2.193], [0.0, 3.586, 2.193], [-4.659, 8.069, 2.781], [-3.106, 10.759, 2.781], [1.553, 8.069, 2.781], [-1.553, 8.069, 2.781], [3.106, 5.38, 2.781], [0.0, 5.38, 2.781], [0.0, 0.0, 2.781], [1.553, 2.69, 2.781], [-4.657, 8.068, 4.685], [-3.107, 10.758, 4.685], [1.554, 8.073, 4.675], [-1.553, 8.071, 4.676], [3.109, 5.378, 4.675], [0.004, 5.382, 4.686], [0.0, 0.002, 4.685], [1.555, 2.689, 4.676], [-1.553, 11.656, 5.268], [1.553, 0.902, 5.278], [-0.001, 8.962, 5.276], [-3.101, 8.963, 5.278], [1.565, 6.283, 5.265], [-1.556, 6.28, 5.266], [3.102, 3.587, 5.276], [0.003, 3.582, 5.266], [-1.556, 6.286, 7.161], [1.579, 6.291, 7.16], [0.007, 3.579, 7.161], [-1.558, 11.652, 7.166], [-0.002, 8.958, 7.178], [3.099, 3.588, 7.178], [-3.098, 8.958, 7.184], [1.55, 0.907, 7.184], [0.016, 5.389, 7.683], [-0.003, 10.754, 7.748], [4.653, 2.69, 7.748], [-3.114, 10.754, 7.752], [-1.542, 2.688, 7.779], [-3.102, 5.39, 7.779], [1.548, 2.704, 7.801], [-1.542, 8.057, 7.802], [0.032, 5.398, 9.537], [-0.026, 10.771, 9.638], [-1.555, 13.42, 9.638], [-3.099, 10.763, 9.654], [-1.506, 2.705, 9.695], [-3.069, 5.412, 9.695], [1.51, 2.748, 9.73], [-1.524, 8.004, 9.731], [-3.104, 8.937, 10.197], [1.529, 0.914, 10.198], [1.564, 6.283, 10.181], [-1.568, 11.647, 10.207], [3.126, 3.585, 10.282], [0.009, 8.983, 10.282], [-0.034, 3.69, 10.282], [-1.48, 6.195, 10.284], [-0.821, 4.907, 11.927], [3.448, 3.076, 12.137], [-0.265, 9.516, 12.138], [1.514, 6.254, 12.11], [1.67, 0.867, 12.137], [-3.078, 9.083, 12.136], [-1.95, 11.419, 12.171], [-1.901, 4.286, 13.932], [0.348, 5.574, 13.957], [-3.955, 7.882, 13.992], [0.187, 0.703, 13.984], [2.485, 2.056, 14.02], [-1.642, 9.206, 14.013], [-1.799, 6.769, 14.215], [0.296, 3.13, 14.207], [2.601, 4.529, 14.211], [0.558, 8.063, 14.216], [-3.836, 10.347, 14.424], [-1.503, 11.696, 14.472], [1.441, 3.872, 16.355], [1.572, 6.322, 16.15], [-2.703, 11.036, 16.535], [3.647, 2.75, 16.225], [-0.612, 7.435, 16.376], [-0.49, 9.898, 16.222], [-0.9, 2.519, 16.357], [-0.764, 4.976, 16.167], [-5.016, 9.687, 16.524], [1.308, 1.408, 16.237], [-2.965, 6.095, 16.364], [-2.805, 8.553, 16.232], [2.479, 2.079, 18.331], [2.614, 4.532, 18.454], [-1.646, 9.224, 18.348], [-1.527, 11.702, 18.583], [0.421, 5.646, 18.261], [0.547, 8.112, 18.469], [0.156, 0.72, 18.345], [0.28, 3.189, 18.449], [-3.982, 7.886, 18.306], [-3.855, 10.356, 18.582], [-1.92, 4.304, 18.268], [-1.784, 6.762, 18.46], [-2.689, 11.02, 20.703], [3.647, 2.737, 20.477], [-0.631, 7.457, 20.587], [-0.491, 9.917, 20.463], [1.454, 3.859, 20.571], [1.579, 6.326, 20.418], [-5.028, 9.709, 20.693], [1.322, 1.398, 20.469], [-2.948, 6.098, 20.595], [-2.826, 8.567, 20.462], [-0.879, 2.511, 20.577], [-0.752, 4.979, 20.41]]}}, {"contact_face": "(111)", "contact_strains_percent": [0.9, 0.9], "area_angstrom2": 58.5, "formula": "Al63Ga33N63Ni32", "electron_barrier_eV": 3.0, "hole_barrier_eV": 2.61, "interface_energy_J_per_m2": 2.11, "rough_electron_barrier_at_the_opposite_face_eV": 2.54, "k_mesh": [4, 4, 1], "largest_force_eV_per_angstrom": 0.045, "relaxation_settled": true, "thickest_mixed_layer_angstrom": 0.0, "contact_atoms": 65, "contact_atoms_over_3.6_angstrom_from_the_semiconductors": 48, "structure_from_the_learned_potential": {"lattice_angstrom": [[6.212, 5.38, 0.0], [-7.765, 2.69, 0.0], [-2.594, 0.771, 36.996]], "species": ["Ga", "Ga", "Ga", "Ga", "Ni", "Ni", "Ni", "Ga", "Ga", "Ga", "Ga", "Ni", "Ni", "Ni", "Ni", "Al", "Al", "Al", "Al", "Al", "Al", "Al", "N", "N", "N", "N", "N", "N", "N", "Al", "Al", "Al", "Al", "Al", "Al", "Al", "N", "N", "N", "N", "N", "N", "N", "Al", "Al", "Al", "Al", "Al", "Al", "Al", "N", "N", "N", "N", "N", "N", "N", "Al", "Al", "Al", "Al", "Al", "Al", "Al", "N", "N", "N", "N", "N", "N", "N", "Al", "Al", "Al", "Al", "Al", "Al", "Al", "N", "N", "N", "N", "N", "N", "N", "Al", "Al", "Al", "Al", "Al", "Al", "Al", "N", "N", "N", "N", "N", "N", "N", "Al", "Al", "Al", "Al", "Al", "Al", "Al", "N", "N", "N", "N", "N", "N", "N", "Al", "Al", "Al", "Al", "Al", "Al", "Al", "N", "N", "N", "N", "N", "N", "N", "Al", "Al", "Al", "Al", "Al", "Al", "Al", "N", "N", "N", "N", "N", "N", "N", "Ni", "Ga", "Ga", "Ga", "Ga", "Ga", "Ni", "Ni", "Ni", "Ni", "Ga", "Ga", "Ga", "Ga", "Ni", "Ni", "Ni", "Ni", "Ga", "Ga", "Ga", "Ga", "Ni", "Ni", "Ni", "Ni", "Ga", "Ga", "Ga", "Ga", "Ni", "Ni", "Ni", "Ni", "Ga", "Ga", "Ga", "Ga", "Ni", "Ni", "Ni", "Ni", "Ga", "Ga", "Ga", "Ga", "Ni", "Ni", "Ni", "Ni"], "cartesian_positions_angstrom": [[4.455, 4.327, -14.654], [-2.515, 3.026, -14.415], [1.314, 1.682, -14.377], [0.544, 5.542, -14.17], [-1.052, 7.501, -13.671], [-4.084, 4.855, -13.648], [2.971, 6.108, -13.614], [-4.882, 2.436, -12.888], [-1.71, 5.302, -12.742], [2.182, 3.849, -12.667], [-1.049, 1.367, -12.676], [4.509, 4.429, -12.331], [-0.114, 3.596, -12.148], [1.327, 1.33, -12.041], [-2.768, 3.225, -12.077], [6.128, 5.333, -10.355], [3.18, 5.349, -10.336], [-3.117, 5.462, -10.331], [-4.66, 2.685, -10.288], [-0.004, 5.315, -10.247], [1.515, 2.763, -10.155], [-1.485, 2.678, -10.153], [1.573, 6.246, -9.774], [-6.248, 3.581, -9.777], [-3.104, 3.619, -9.767], [-1.519, 6.267, -9.672], [3.096, 3.585, -9.617], [-1.55, 0.897, -9.612], [-0.005, 3.599, -9.513], [1.563, 6.264, -7.792], [-6.231, 3.582, -7.775], [-3.106, 3.599, -7.77], [-1.542, 6.279, -7.752], [3.112, 3.586, -7.719], [-1.558, 0.888, -7.717], [-0.002, 3.595, -7.637], [-4.663, 2.69, -7.244], [-3.093, 5.376, -7.184], [-7.76, 2.688, -7.177], [3.097, 5.379, -7.169], [-1.576, 2.691, -7.166], [0.014, 5.403, -7.163], [1.561, 2.668, -7.165], [-4.66, 2.688, -5.288], [-3.101, 5.378, -5.264], [-1.565, 2.688, -5.252], [0.006, 5.394, -5.254], [0.004, -0.002, -5.261], [1.56, 2.678, -5.252], [3.101, 5.381, -5.258], [-6.207, 3.577, -4.691], [3.108, 3.585, -4.691], [-3.116, 3.586, -4.693], [-1.554, 6.276, -4.687], [-1.552, 0.894, -4.69], [0.0, 3.587, -4.7], [1.556, 6.285, -4.687], [-6.212, 3.586, -2.781], [3.106, 3.586, -2.781], [-3.106, 3.586, -2.781], [-1.553, 6.276, -2.781], [-1.553, 0.897, -2.781], [0.0, 3.586, -2.781], [1.553, 6.276, -2.781], [-4.659, 2.69, -2.193], [-3.106, 5.38, -2.193], [-1.553, 2.69, -2.193], [0.0, 5.38, -2.193], [0.0, 0.0, -2.193], [1.553, 2.69, -2.193], [3.106, 5.38, -2.193], [-4.659, 2.69, -0.294], [-3.106, 5.38, -0.294], [-1.553, 2.69, -0.294], [0.0, 5.38, -0.294], [0.0, 0.0, -0.294], [1.553, 2.69, -0.294], [3.106, 5.38, -0.294], [-6.212, 3.586, 0.294], [3.106, 3.586, 0.294], [-3.106, 3.586, 0.294], [-1.553, 6.276, 0.294], [-1.553, 0.897, 0.294], [0.0, 3.586, 0.294], [1.553, 6.276, 0.294], [-6.212, 3.586, 2.193], [3.106, 3.586, 2.193], [-3.106, 3.586, 2.193], [-1.553, 6.276, 2.193], [-1.553, 0.897, 2.193], [0.0, 3.586, 2.193], [1.553, 6.276, 2.193], [-4.659, 2.69, 2.781], [-3.106, 5.38, 2.781], [-1.553, 2.69, 2.781], [0.0, 5.38, 2.781], [0.0, 0.0, 2.781], [1.553, 2.69, 2.781], [3.106, 5.38, 2.781], [-4.659, 2.691, 4.676], [-3.104, 5.38, 4.675], [-1.552, 2.692, 4.68], [-0.001, 5.382, 4.675], [0.002, -0.002, 4.674], [1.554, 2.689, 4.677], [3.106, 5.379, 4.682], [-6.214, 3.584, 5.277], [3.108, 3.581, 5.275], [-3.108, 3.59, 5.276], [-1.554, 6.276, 5.288], [-1.546, 0.894, 5.272], [0.004, 3.591, 5.276], [1.548, 6.277, 5.275], [1.544, 6.28, 7.168], [-3.111, 3.597, 7.171], [-1.555, 6.276, 7.185], [-6.209, 3.579, 7.167], [3.11, 3.579, 7.166], [-1.543, 0.895, 7.16], [0.002, 3.595, 7.167], [3.107, 5.379, 7.727], [-0.007, 5.382, 7.807], [-4.659, 2.691, 7.776], [1.551, 2.681, 7.768], [-1.543, 8.067, 7.801], [-3.105, 5.386, 7.807], [-1.552, 2.694, 7.739], [3.096, 5.386, 9.592], [0.004, 5.395, 9.712], [-4.624, 2.673, 9.677], [1.565, 2.668, 9.644], [0.022, 0.007, 9.696], [-3.116, 5.375, 9.722], [-1.582, 2.702, 9.61], [1.573, 6.259, 10.234], [3.079, 3.608, 10.222], [-0.013, 3.564, 10.219], [-1.552, 0.908, 10.182], [-6.175, 3.581, 10.303], [-1.567, 6.288, 10.347], [-3.097, 3.586, 10.248], [1.754, 6.225, 12.158], [-0.128, 3.33, 12.104], [2.718, 4.026, 12.095], [-1.99, 1.048, 12.072], [-5.735, 3.49, 12.232], [-1.668, 6.412, 12.303], [-2.916, 3.34, 12.165], [1.502, 2.744, 13.667], [0.138, 6.99, 13.734], [4.35, 4.756, 13.662], [-3.753, 5.017, 13.629], [-7.553, 3.342, 14.324], [-3.687, 2.102, 14.138], [-0.43, 4.705, 14.275], [-1.298, 2.434, 13.944], [-5.247, 3.681, 15.291], [1.873, 5.249, 14.886], [-1.905, 6.399, 15.309], [-2.807, 4.213, 15.997], [0.96, 2.866, 15.967], [0.331, 6.866, 16.092], [4.213, 5.673, 15.878], [-7.455, 3.264, 16.944], [-3.575, 2.029, 16.701], [-4.422, 6.07, 15.689], [-0.53, 4.681, 16.837], [-5.119, 3.831, 17.656], [-1.276, 2.429, 17.55], [-2.119, 6.434, 17.69], [1.93, 5.029, 17.394], [4.168, 5.625, 18.371], [0.3, 6.865, 18.498], [0.983, 2.885, 18.434], [-2.788, 4.17, 18.552], [-7.469, 3.293, 19.324], [-3.595, 1.963, 19.231], [-4.35, 5.999, 19.155], [-0.496, 4.658, 19.305], [1.879, 5.074, 19.875], [-2.042, 6.384, 20.213], [-1.29, 2.427, 20.128], [-5.08, 3.766, 20.115], [4.18, 5.552, 20.864], [0.301, 6.882, 20.926], [1.072, 2.834, 20.904], [-2.802, 4.202, 21.078], [-0.468, 4.638, 21.791], [-4.334, 6.04, 21.686], [-3.59, 1.968, 21.733], [-7.502, 3.227, 21.722]]}, "structure_relaxed_in_r2scan": {"lattice_angstrom": [[6.212, 5.38, 0.0], [-7.765, 2.69, 0.0], [-2.667, 0.732, 37.028]], "species": ["Ga", "Ga", "Ga", "Ga", "Ni", "Ni", "Ni", "Ga", "Ga", "Ga", "Ga", "Ni", "Ni", "Ni", "Ni", "Al", "Al", "Al", "Al", "Al", "Al", "Al", "N", "N", "N", "N", "N", "N", "N", "Al", "Al", "Al", "Al", "Al", "Al", "Al", "N", "N", "N", "N", "N", "N", "N", "Al", "Al", "Al", "Al", "Al", "Al", "Al", "N", "N", "N", "N", "N", "N", "N", "Al", "Al", "Al", "Al", "Al", "Al", "Al", "N", "N", "N", "N", "N", "N", "N", "Al", "Al", "Al", "Al", "Al", "Al", "Al", "N", "N", "N", "N", "N", "N", "N", "Al", "Al", "Al", "Al", "Al", "Al", "Al", "N", "N", "N", "N", "N", "N", "N", "Al", "Al", "Al", "Al", "Al", "Al", "Al", "N", "N", "N", "N", "N", "N", "N", "Al", "Al", "Al", "Al", "Al", "Al", "Al", "N", "N", "N", "N", "N", "N", "N", "Al", "Al", "Al", "Al", "Al", "Al", "Al", "N", "N", "N", "N", "N", "N", "N", "Ni", "Ga", "Ga", "Ga", "Ga", "Ga", "Ni", "Ni", "Ni", "Ni", "Ga", "Ga", "Ga", "Ga", "Ni", "Ni", "Ni", "Ni", "Ga", "Ga", "Ga", "Ga", "Ni", "Ni", "Ni", "Ni", "Ga", "Ga", "Ga", "Ga", "Ni", "Ni", "Ni", "Ni", "Ga", "Ga", "Ga", "Ga", "Ni", "Ni", "Ni", "Ni", "Ga", "Ga", "Ga", "Ga", "Ni", "Ni", "Ni", "Ni"], "cartesian_positions_angstrom": [[4.498, 4.344, -14.696], [-2.514, 3.017, -14.598], [1.369, 1.645, -14.495], [0.566, 5.516, -14.146], [-1.018, 7.498, -13.676], [-4.067, 4.843, -13.739], [2.998, 6.121, -13.691], [-4.855, 2.478, -12.885], [-1.741, 5.306, -12.75], [2.21, 3.837, -12.701], [-1.019, 1.373, -12.748], [4.504, 4.442, -12.354], [-0.099, 3.661, -12.242], [1.319, 1.426, -12.179], [-2.664, 3.138, -12.297], [6.15, 5.358, -10.371], [3.177, 5.336, -10.354], [-3.107, 5.447, -10.316], [-4.635, 2.686, -10.298], [-0.003, 5.306, -10.288], [1.508, 2.744, -10.184], [-1.524, 2.706, -10.212], [1.575, 6.243, -9.768], [-6.229, 3.571, -9.741], [-3.116, 3.632, -9.69], [-1.513, 6.279, -9.679], [3.092, 3.573, -9.621], [-1.554, 0.91, -9.638], [-0.015, 3.587, -9.529], [1.561, 6.262, -7.816], [-6.225, 3.579, -7.792], [-3.11, 3.601, -7.771], [-1.539, 6.281, -7.772], [3.109, 3.584, -7.738], [-1.557, 0.896, -7.752], [-0.007, 3.59, -7.672], [-4.664, 2.682, -7.216], [-3.093, 5.386, -7.17], [-7.764, 2.691, -7.176], [3.099, 5.38, -7.172], [-1.575, 2.69, -7.152], [0.013, 5.397, -7.161], [1.558, 2.67, -7.159], [-4.662, 2.686, -5.291], [-3.101, 5.381, -5.269], [-1.564, 2.688, -5.259], [0.006, 5.391, -5.264], [0.001, -0.0, -5.272], [1.558, 2.679, -5.261], [3.101, 5.382, -5.271], [-6.209, 3.579, -4.682], [3.107, 3.587, -4.684], [-3.115, 3.587, -4.684], [-1.552, 6.278, -4.679], [-1.553, 0.894, -4.682], [-0.0, 3.587, -4.688], [1.556, 6.282, -4.68], [-6.212, 3.586, -2.781], [3.106, 3.586, -2.781], [-3.106, 3.586, -2.781], [-1.553, 6.276, -2.781], [-1.553, 0.897, -2.781], [0.0, 3.586, -2.781], [1.553, 6.276, -2.781], [-4.659, 2.69, -2.193], [-3.106, 5.38, -2.193], [-1.553, 2.69, -2.193], [0.0, 5.38, -2.193], [0.0, 0.0, -2.193], [1.553, 2.69, -2.193], [3.106, 5.38, -2.193], [-4.659, 2.69, -0.294], [-3.106, 5.38, -0.294], [-1.553, 2.69, -0.294], [0.0, 5.38, -0.294], [0.0, 0.0, -0.294], [1.553, 2.69, -0.294], [3.106, 5.38, -0.294], [-6.212, 3.586, 0.294], [3.106, 3.586, 0.294], [-3.106, 3.586, 0.294], [-1.553, 6.276, 0.294], [-1.553, 0.897, 0.294], [0.0, 3.586, 0.294], [1.553, 6.276, 0.294], [-6.212, 3.586, 2.193], [3.106, 3.586, 2.193], [-3.106, 3.586, 2.193], [-1.553, 6.276, 2.193], [-1.553, 0.897, 2.193], [0.0, 3.586, 2.193], [1.553, 6.276, 2.193], [-4.659, 2.69, 2.781], [-3.106, 5.38, 2.781], [-1.553, 2.69, 2.781], [0.0, 5.38, 2.781], [0.0, 0.0, 2.781], [1.553, 2.69, 2.781], [3.106, 5.38, 2.781], [-4.658, 2.692, 4.684], [-3.104, 5.381, 4.681], [-1.552, 2.693, 4.686], [-0.001, 5.383, 4.681], [0.002, -0.001, 4.68], [1.554, 2.69, 4.681], [3.106, 5.38, 4.688], [-6.214, 3.586, 5.268], [3.107, 3.582, 5.266], [-3.107, 3.592, 5.269], [-1.553, 6.278, 5.278], [-1.546, 0.897, 5.264], [0.005, 3.593, 5.268], [1.549, 6.279, 5.267], [1.544, 6.282, 7.17], [-3.109, 3.6, 7.175], [-1.556, 6.278, 7.185], [-6.209, 3.582, 7.169], [3.111, 3.579, 7.167], [-1.54, 0.896, 7.164], [0.004, 3.596, 7.168], [3.109, 5.38, 7.704], [-0.008, 5.384, 7.784], [-4.658, 2.694, 7.752], [1.551, 2.685, 7.756], [-1.54, 8.068, 7.786], [-3.105, 5.39, 7.789], [-1.55, 2.696, 7.722], [3.1, 5.384, 9.582], [0.002, 5.398, 9.703], [-4.626, 2.679, 9.666], [1.568, 2.671, 9.653], [0.026, 0.01, 9.701], [-3.124, 5.38, 9.724], [-1.583, 2.709, 9.607], [1.576, 6.261, 10.185], [3.078, 3.618, 10.21], [-0.013, 3.571, 10.199], [-1.551, 0.911, 10.147], [-6.173, 3.582, 10.285], [-1.565, 6.288, 10.324], [-3.099, 3.591, 10.213], [1.77, 6.295, 12.112], [-0.105, 3.366, 12.09], [2.687, 4.068, 12.097], [-1.991, 1.057, 12.036], [-5.636, 3.465, 12.226], [-1.672, 6.399, 12.292], [-3.008, 3.319, 12.172], [1.498, 2.715, 13.641], [0.145, 6.944, 13.711], [4.395, 4.77, 13.627], [-3.779, 5.062, 13.611], [-7.508, 3.318, 14.314], [-3.65, 2.078, 14.144], [-0.453, 4.687, 14.303], [-1.247, 2.409, 13.88], [-5.208, 3.668, 15.271], [1.866, 5.242, 14.883], [-1.903, 6.417, 15.351], [-2.81, 4.224, 15.973], [0.952, 2.843, 15.933], [0.346, 6.861, 16.069], [4.23, 5.669, 15.838], [-7.447, 3.228, 16.934], [-3.56, 2.013, 16.664], [-4.434, 6.078, 15.708], [-0.533, 4.678, 16.834], [-5.119, 3.838, 17.616], [-1.266, 2.414, 17.541], [-2.14, 6.436, 17.726], [1.928, 4.999, 17.387], [4.133, 5.642, 18.308], [0.297, 6.837, 18.456], [0.982, 2.868, 18.39], [-2.781, 4.161, 18.493], [-7.496, 3.263, 19.332], [-3.606, 1.955, 19.193], [-4.348, 5.996, 19.174], [-0.498, 4.631, 19.295], [1.876, 5.073, 19.871], [-2.052, 6.308, 20.279], [-1.315, 2.414, 20.099], [-5.072, 3.764, 20.007], [4.161, 5.511, 20.841], [0.279, 6.868, 20.885], [1.058, 2.803, 20.858], [-2.844, 4.164, 21.041], [-0.492, 4.607, 21.798], [-4.358, 6.032, 21.736], [-3.614, 1.926, 21.7], [-7.577, 3.105, 21.767]]}}, {"contact_face": "(210)", "contact_strains_percent": [-3.5, -6.5], "area_angstrom2": 33.4, "formula": "Al36Ga20N36Ni18", "electron_barrier_eV": 2.0, "hole_barrier_eV": 3.6, "interface_energy_J_per_m2": 1.73, "rough_electron_barrier_at_the_opposite_face_eV": 2.94, "k_mesh": [6, 4, 1], "largest_force_eV_per_angstrom": 0.048, "relaxation_settled": true, "thickest_mixed_layer_angstrom": 0.0, "contact_atoms": 38, "contact_atoms_over_3.6_angstrom_from_the_semiconductors": 28, "structure_from_the_learned_potential": {"lattice_angstrom": [[4.659, 2.69, 0.0], [-3.106, 5.38, 0.0], [2.379, -0.841, 36.992]], "species": ["Ni", "Ni", "Ga", "Ga", "Ga", "Ga", "Ni", "Ni", "Ni", "Ni", "Al", "Al", "Al", "Al", "N", "N", "N", "N", "Al", "Al", "Al", "Al", "N", "N", "N", "N", "Al", "Al", "Al", "Al", "N", "N", "N", "N", "Al", "Al", "Al", "Al", "N", "N", "N", "N", "Al", "Al", "Al", "Al", "N", "N", "N", "N", "Al", "Al", "Al", "Al", "N", "N", "N", "N", "Al", "Al", "Al", "Al", "N", "N", "N", "N", "Al", "Al", "Al", "Al", "N", "N", "N", "N", "Al", "Al", "Al", "Al", "N", "N", "N", "N", "Ga", "Ga", "Ga", "Ga", "Ni", "Ni", "Ni", "Ni", "Ga", "Ga", "Ga", "Ga", "Ni", "Ni", "Ga", "Ga", "Ni", "Ni", "Ga", "Ga", "Ni", "Ni", "Ga", "Ga", "Ni", "Ni", "Ga", "Ga"], "cartesian_positions_angstrom": [[1.014, 1.256, -14.934], [3.338, 2.6, -14.913], [-1.151, 2.256, -14.077], [1.245, 3.59, -14.018], [-2.776, 5.139, -12.97], [-0.482, 6.536, -12.858], [1.65, 5.474, -12.485], [-0.65, 4.149, -12.476], [0.494, 2.052, -12.369], [2.948, 3.448, -12.155], [-1.527, 2.716, -10.358], [0.017, 5.354, -10.279], [0.013, 0.034, -10.265], [1.525, 2.672, -10.219], [1.558, 6.293, -9.716], [3.094, 3.599, -9.7], [-1.532, 6.257, -9.65], [-0.005, 3.588, -9.633], [1.555, 6.276, -7.766], [3.102, 3.593, -7.749], [-1.545, 6.269, -7.733], [-0.008, 3.587, -7.725], [4.654, 2.69, -7.19], [3.097, 5.378, -7.175], [0.011, 5.382, -7.171], [1.555, 2.689, -7.18], [3.103, 5.38, -5.261], [0.004, 5.381, -5.261], [-0.001, -0.002, -5.268], [1.555, 2.689, -5.264], [1.553, 6.278, -4.684], [1.552, 0.895, -4.69], [3.107, 3.586, -4.687], [0.0, 3.585, -4.689], [1.553, 6.276, -2.781], [1.553, 0.897, -2.781], [3.106, 3.586, -2.781], [0.0, 3.586, -2.781], [3.106, 5.38, -2.193], [0.0, 5.38, -2.193], [0.0, 0.0, -2.193], [1.553, 2.69, -2.193], [3.106, 5.38, -0.294], [0.0, 5.38, -0.294], [0.0, 0.0, -0.294], [1.553, 2.69, -0.294], [1.553, 6.276, 0.294], [1.553, 0.897, 0.294], [3.106, 3.586, 0.294], [0.0, 3.586, 0.294], [1.553, 6.276, 2.193], [1.553, 0.897, 2.193], [3.106, 3.586, 2.193], [0.0, 3.586, 2.193], [3.106, 5.38, 2.781], [0.0, 5.38, 2.781], [0.0, 0.0, 2.781], [1.553, 2.69, 2.781], [3.106, 5.38, 4.672], [0.002, 5.381, 4.67], [0.001, -0.001, 4.674], [1.554, 2.69, 4.669], [1.553, 6.274, 5.287], [1.555, 0.898, 5.282], [3.104, 3.586, 5.283], [0.001, 3.587, 5.28], [1.556, 0.901, 7.163], [0.001, 3.587, 7.16], [3.103, 3.586, 7.165], [1.552, 6.272, 7.172], [0.003, 0.003, 7.772], [-1.545, 2.689, 7.784], [-0.006, 5.374, 7.796], [1.548, 2.692, 7.799], [-3.09, 5.39, 9.635], [-1.527, 2.696, 9.656], [-0.016, 5.365, 9.677], [1.537, 2.691, 9.682], [1.557, 6.273, 10.206], [3.111, 3.584, 10.25], [1.547, 0.901, 10.298], [-0.002, 3.586, 10.347], [1.544, 6.291, 12.103], [3.136, 3.54, 12.165], [1.528, 0.928, 12.283], [-0.015, 3.592, 12.393], [-2.005, 4.511, 13.858], [0.201, 5.784, 13.854], [-0.207, 1.435, 13.932], [1.972, 2.692, 13.93], [2.317, 4.957, 14.798], [-0.043, 3.666, 15.016], [0.812, 7.566, 15.583], [-1.506, 6.199, 15.688], [-0.578, 1.875, 16.577], [1.777, 3.233, 16.569], [-0.373, 4.246, 17.522], [1.954, 5.584, 17.448], [-2.538, 5.28, 17.848], [-0.191, 6.636, 17.831], [0.816, 2.188, 18.7], [3.133, 3.536, 18.699], [-1.292, 3.132, 19.533], [1.042, 4.492, 19.554], [-1.112, 5.517, 20.002], [1.221, 6.86, 19.998], [-0.115, 1.085, 20.832], [2.224, 2.444, 20.84], [0.101, 3.413, 21.551], [2.439, 4.759, 21.598]]}, "structure_relaxed_in_r2scan": {"lattice_angstrom": [[4.659, 2.69, 0.0], [-3.106, 5.38, 0.0], [2.438, -0.922, 36.987]], "species": ["Ni", "Ni", "Ga", "Ga", "Ga", "Ga", "Ni", "Ni", "Ni", "Ni", "Al", "Al", "Al", "Al", "N", "N", "N", "N", "Al", "Al", "Al", "Al", "N", "N", "N", "N", "Al", "Al", "Al", "Al", "N", "N", "N", "N", "Al", "Al", "Al", "Al", "N", "N", "N", "N", "Al", "Al", "Al", "Al", "N", "N", "N", "N", "Al", "Al", "Al", "Al", "N", "N", "N", "N", "Al", "Al", "Al", "Al", "N", "N", "N", "N", "Al", "Al", "Al", "Al", "N", "N", "N", "N", "Al", "Al", "Al", "Al", "N", "N", "N", "N", "Ga", "Ga", "Ga", "Ga", "Ni", "Ni", "Ni", "Ni", "Ga", "Ga", "Ga", "Ga", "Ni", "Ni", "Ga", "Ga", "Ni", "Ni", "Ga", "Ga", "Ni", "Ni", "Ga", "Ga", "Ni", "Ni", "Ga", "Ga"], "cartesian_positions_angstrom": [[0.996, 1.252, -14.964], [3.326, 2.598, -14.963], [-1.158, 2.254, -14.163], [1.223, 3.578, -14.114], [-2.781, 5.115, -12.999], [-0.487, 6.514, -12.925], [1.658, 5.469, -12.563], [-0.638, 4.151, -12.526], [0.476, 2.027, -12.428], [2.905, 3.418, -12.31], [-1.528, 2.688, -10.376], [0.011, 5.35, -10.291], [-0.004, 0.049, -10.278], [1.533, 2.68, -10.278], [1.559, 6.294, -9.721], [3.091, 3.599, -9.657], [-1.531, 6.262, -9.657], [-0.005, 3.581, -9.641], [1.558, 6.276, -7.795], [3.099, 3.592, -7.758], [-1.545, 6.273, -7.762], [-0.006, 3.584, -7.753], [4.659, 2.688, -7.182], [3.099, 5.383, -7.167], [0.011, 5.382, -7.173], [1.552, 2.687, -7.167], [3.102, 5.381, -5.272], [0.004, 5.381, -5.275], [0.0, -0.002, -5.278], [1.552, 2.688, -5.271], [1.552, 6.278, -4.675], [1.552, 0.894, -4.68], [3.106, 3.586, -4.68], [-0.001, 3.587, -4.679], [1.553, 6.276, -2.781], [1.553, 0.897, -2.781], [3.106, 3.586, -2.781], [0.0, 3.586, -2.781], [3.106, 5.38, -2.193], [0.0, 5.38, -2.193], [0.0, 0.0, -2.193], [1.553, 2.69, -2.193], [3.106, 5.38, -0.294], [0.0, 5.38, -0.294], [0.0, 0.0, -0.294], [1.553, 2.69, -0.294], [1.553, 6.276, 0.294], [1.553, 0.897, 0.294], [3.106, 3.586, 0.294], [0.0, 3.586, 0.294], [1.553, 6.276, 2.193], [1.553, 0.897, 2.193], [3.106, 3.586, 2.193], [0.0, 3.586, 2.193], [3.106, 5.38, 2.781], [0.0, 5.38, 2.781], [0.0, 0.0, 2.781], [1.553, 2.69, 2.781], [3.104, 5.382, 4.68], [-0.0, 5.382, 4.678], [-0.001, 0.002, 4.681], [1.552, 2.693, 4.676], [1.55, 6.277, 5.278], [1.553, 0.901, 5.272], [3.103, 3.588, 5.275], [-0.001, 3.589, 5.271], [1.553, 0.905, 7.168], [0.0, 3.593, 7.166], [3.102, 3.591, 7.173], [1.55, 6.277, 7.18], [0.001, 0.008, 7.753], [-1.546, 2.695, 7.763], [-0.008, 5.381, 7.773], [1.547, 2.697, 7.776], [-3.092, 5.395, 9.641], [-1.529, 2.704, 9.658], [-0.017, 5.376, 9.68], [1.534, 2.699, 9.684], [1.556, 6.281, 10.175], [3.11, 3.59, 10.21], [1.546, 0.911, 10.266], [-0.004, 3.597, 10.306], [1.556, 6.278, 12.099], [3.123, 3.573, 12.142], [1.525, 0.924, 12.266], [-0.034, 3.629, 12.376], [-2.024, 4.53, 13.85], [0.178, 5.788, 13.827], [-0.215, 1.456, 13.896], [1.938, 2.707, 13.881], [2.298, 4.97, 14.764], [-0.065, 3.68, 14.989], [0.795, 7.572, 15.534], [-1.517, 6.203, 15.643], [-0.579, 1.861, 16.496], [1.77, 3.226, 16.486], [-0.361, 4.233, 17.489], [1.962, 5.558, 17.415], [-2.53, 5.258, 17.779], [-0.182, 6.628, 17.73], [0.827, 2.164, 18.63], [3.141, 3.517, 18.636], [-1.288, 3.121, 19.51], [1.054, 4.454, 19.548], [-1.094, 5.492, 19.95], [1.226, 6.83, 19.943], [-0.086, 1.039, 20.763], [2.246, 2.391, 20.79], [0.134, 3.338, 21.512], [2.478, 4.686, 21.543]]}}], "notes_on_the_results": {"notes": ["the search could add or remove atoms at the chemical potentials given, as if from a reservoir, and the interface energy includes what that gained; had the two crystals been their only source, with pure elements left over, the same cells would give 2.00 J/m², or less if those elements reacted in turn"]}, "run_times": ["structure search with the learned potential PET-MAD, 5 runs (110 to 223 atoms): 535 to 1,657 s each on 16 vCPUs (AMD EPYC).", "r²SCAN relaxation in our DFT code, 4 runs (110 to 223 atoms): 169 to 695 s each on 16 vCPUs (AMD EPYC, Intel Xeon).", "r²SCAN single point in our DFT code (198 atoms): 4,057 s on 16 vCPUs (Intel Xeon).", "r²SCAN single point in our DFT code, 3 runs (110 to 223 atoms): 78 to 219 s each on 16 vCPUs (AMD EPYC)."]}